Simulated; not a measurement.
{"formula": "Li4Zn(NH2)6", "space_group": "C222_1", "property": "relaxed structure and formation energy", "method": {"name": "r²SCAN", "program": "dft", "known_error": "On compounds other than oxides and halides in our tests, it missed measured formation enthalpies by 0.06 eV per atom and volumes by 1.6% on average. Its competing phases and elements may have used any of our builds. Put on one zero, their energies agreed within 0.13 meV per atom in nine of ten, but about one magnetic run in fifty ended in another state."}, "notes": ["The hull is built from a list of measured and predicted phases of these elements, in the same method. Most of those were relaxed by a learned potential and then loosely by DFT, which in a few left the potential's cell as it was.", "The formation energy leaves out zero-point energy, which matters with so much hydrogen, and in our tests those of compounds rich in N–H bonds lay 0.06 to 0.19 eV per atom below their measured enthalpies.", "A label such as Li1 counts that element's sites, in the structure's order.", "The formation energy is relative to bcc Li, hcp Zn, N₂ molecules and H₂ molecules.", "Our list of phases has no other structure of this formula, so none was compared.", "The gap in r²SCAN is typically 20 to 30% too narrow, by our tests."], "values": {"formation_energy_eV_per_atom": -0.507, "energy_above_hull_meV_per_atom": 0, "cohesive_energy_eV_per_atom": 3.31, "band_gap_eV": 3.36, "gap_is_direct": true, "least_direct_gap_eV": 3.36, "density_g_per_cm3": 1.68, "volume_Å3_per_atom": 8.15, "magnetic_order": "none", "dimensions_of_bonding": 3, "is_polar": false, "nearest_neighbours_Å": {"N–H": 1.02, "Zn–N": 2.04, "Li–N": 2.05}, "neighbours": {"Li1 and Li2": "4 N at 2.09 to 2.15 Å [LiN₄ tetrahedron, angles 98 to 122°]", "Li3 and Li4": "4 N at 2.05 to 2.09 Å [LiN₄ tetrahedron, angles 98 to 117°]", "Zn": "4 N at 2.04 Å [ZnN₄ tetrahedron, angles 102 to 114°]", "N1 and N3": "2 H at 1.02 Å (102 to 103° apart), 1 Zn at 2.04 Å and 2 Li at 2.09 to 2.10 Å", "N2": "2 H at 1.02 Å (102° apart) and 4 Li at 2.05 to 2.15 Å", "H1 and H5": "1 N at 1.02 Å, facing 1 N at 2.71 to 2.73 Å (N–H···N 162 to 163°)", "H2, H3, H4 and H6": "1 N at 1.02 Å, facing 1 N at 2.79 to 2.92 Å (N–H···N 115 to 161°, beyond van der Waals contact)"}, "shortest_distances_of_other_pairs_Å": {"Li–Li": 2.43, "Li–Zn": 2.66}, "lowest_mixture_of_other_formulas": [{"formula": "LiNH2", "space_group": "I-4", "share_of_atoms": 0.696, "formation_energy_eV_per_atom": -0.563, "structure_is_from": "the Materials Project"}, {"formula": "Zn(NH2)2", "space_group": "I4_1/acd", "share_of_atoms": 0.304, "formation_energy_eV_per_atom": -0.36, "structure_is_from": "the Materials Project"}], "energy_above_that_mixture_meV_per_atom": -6}, "structure": {"cell": {"a": 4.896, "b": 15.46, "c": 9.91}, "sites": [["Li", "4a", 0.0034, 0, 0], ["Li", "4b", 0, 0.3418, 0.25], ["Li", "4b", 0, 0.8409, 0.25], ["Li", "4b", 0, 0.9978, 0.25], ["Zn", "4b", 0, 0.1699, 0.25], ["N", "8c", 0.2028, 0.0867, 0.3738], ["N", "8c", 0.2387, 0.0812, 0.8683], ["N", "8c", 0.2492, 0.2529, 0.148], ["H", "8c", 0.0745, 0.2814, 0.6365], ["H", "8c", 0.0862, 0.4533, 0.3835], ["H", "8c", 0.0981, 0.4205, 0.8466], ["H", "8c", 0.1783, 0.2584, 0.0518], ["H", "8c", 0.2181, 0.1185, 0.4636], ["H", "8c", 0.2323, 0.1198, 0.9519]], "relaxed_in": "r²SCAN", "before_relaxation": {"source": "a calculated one from the Materials Project", "space_group": "C222_1", "cell": {"a": 5.235, "b": 15.926, "c": 10.552}, "sites": [["Li", "4a", 0.0028, 0, 0], ["Li", "4b", 0, 0.3432, 0.25], ["Li", "4b", 0, 0.841, 0.25], ["Li", "4b", 0, 0.9968, 0.25], ["Zn", "4b", 0, 0.1702, 0.25], ["N", "8c", 0.1794, 0.0857, 0.3683], ["N", "8c", 0.2237, 0.0807, 0.8611], ["N", "8c", 0.2384, 0.2548, 0.1605], ["H", "8c", 0.0978, 0.2796, 0.6466], ["H", "8c", 0.1153, 0.4551, 0.3742], ["H", "8c", 0.136, 0.4207, 0.8372], ["H", "8c", 0.1681, 0.2631, 0.0709], ["H", "8c", 0.2001, 0.1183, 0.4514], ["H", "8c", 0.2237, 0.1196, 0.9388]]}}, "notes_on_the_results": {"notes": ["DFT reaches this structure both by itself and after a learned potential has taken the relaxation's first steps. No distortion of lower symmetry was looked for, except any that an order of spins or orbitals brings, so the crystal may be unstable against one.", "Through its 4 N, each Li shares edges with 2 to 3 Li and 0 to 1 Zn, and corners with 2 to 4 Li (Li–N–Li 111 to 175°) and 0 to 2 Zn. Through its 4 N, Zn shares edges with 2 Li, and corners with 4 Li.", "The relaxed crystal is itself among the listed phases, one from the Materials Project, and the Materials Project or the COD lists a sample in its space group.", "No moments survive from a start with parallel spins.", "The band gap is direct, at Γ."]}, "run_times": {"relaxation_and_ground_state": ["The learned potential PET-MAD, first guess at the structure, which DFT may not use (46 atoms): 14 s on 4 vCPUs (AMD EPYC).", "r²SCAN single point, 3 runs (46 atoms): from 10 s (45 k-points, spin-polarised) to 15 s (24 k-points, spin-polarised) on 16 vCPUs (AMD EPYC), summing to 39 s.", "r²SCAN relaxation, 3 runs (46 atoms): from 7 s (16 k-points, 2 steps) to 14 s (45 k-points, 6 steps) on 16 vCPUs (AMD EPYC), summing to 30 s.", "r²SCAN single point with band energies, 2 runs (46 atoms, 45 k-points): 9 s (bands at 4 k-points) and 18 s (bands at 49 k-points) on 16 vCPUs (AMD EPYC).", "Together these used 27 vCPU-minutes."]}}